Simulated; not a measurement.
{"formula": "Hf6Co5Ru", "space_group": "Immm", "property": "Bader charges", "method": {"name": "r²SCAN, with Bader's analysis of the density", "program": "our DFT code", "known_error": "In our tests on over 100 crystals, our DFT code's and VASP's mean charges of an element differed by 0.01 e in the median, and by about 0.3 e at most, in perchlorates, where our DFT code's match a calculation with all the electrons."}, "notes": ["Sites are numbered by element in the order of the structure's list, and are given only where an element's atoms differ by 0.05 e or more.", "A Bader charge is not an oxidation state: in a salt it's usually smaller, and in an alloy it also counts how the atoms share the space.", "Our own script averages the atoms' charges, and gives any maximum of the density on a bond between two like atoms of a non-metal or metalloid to those atoms.", "Electrons between the atoms, as in an electride, count as an atom's unless the density has a maximum there.", "The values leave out spin–orbit coupling.", "The remaining notes are on the crystal's structure and ground state.", "r²SCAN puts the magnetic metals Cr, Fe and Co too low in energy beside many of their compounds, so one that has been made can seem unstable, most of all where that element is among its competing phases.", "r²SCAN can give a metal moments that are too large, or that the real one lacks, and can choose the wrong order."], "structure": {"cell": {"a": 4.501, "b": 6.355, "c": 13.52}, "sites": [["Hf", "4g", 0, 0.2475, 0], ["Hf", "8l", 0, 0.2511, 0.3323], ["Co", "2b", 0, 0.5, 0.5], ["Co", "4i", 0, 0, 0.1661], ["Co", "4j", 0.5, 0, 0.3338], ["Ru", "2c", 0.5, 0.5, 0]], "relaxed_in": "r²SCAN", "starting_structure": "a calculated one from the Alexandria database"}, "values": {"mean_charges_e": {"Hf": 1.41, "Co": -1.3, "Ru": -1.94}, "charges_of_unlike_sites_e": {"Co1": -1.25, "Co2": -1.38, "Co3": -1.25}, "mean_basin_volumes_Å3": {"Hf": 13.9, "Co": 17.6, "Ru": 22.1}}, "ground_state": {"method": "r²SCAN", "program": "our DFT code", "energy_above_hull_meV_per_atom": 15, "magnetic_order": "ferromagnetic"}, "run_times": {"this_property": ["Our DFT code, r²SCAN single point with Bader charges (12 atoms, 480 k-points, spin-polarised): 2.0 min on 16 vCPUs (Intel Xeon)."]}}